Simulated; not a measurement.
{"formula": "La2NiPN", "space_group": "P2_1/m", "property": "electric field gradients and quadrupole couplings", "method": {"name": "r²SCAN", "program": "our DFT code", "known_error": "In our tests on 74 crystals, 83 quadrupole couplings of various elements lay typically 10% from the measured ones, and within 25% four times in five, though small ones can be far off."}, "notes": ["The gradients are for atoms at rest. Vzz is the tensor's principal value of largest size. A coupling is the size of eQVzz/h, for the isotope's tabulated quadrupole moment Q (Stone, IAEA, INDC(NDS)-0833, 2021). A site's number counts its element's sites in the structure's order.", "The gradient at Ni is less sure than the known error says. In our repeats of gradients over 0.3 × 10²¹ V/m² that passed our other checks, our DFT code's and VASP's sizes differed by over a quarter at 17 of 48 sites of Ni and 12 of 44 of Ir, against 4% of all others."], "caution": "Some of these results are doubtful; see the notes after them.", "values": {"sites": {"La1": {"Vzz_1e21_V_per_m2": 11.3, "asymmetry": 0.39, "isotope": "139La", "quadrupole_coupling_size_MHz": 56.4, "highest_NQR_line_MHz": 11.9}, "La2": {"Vzz_1e21_V_per_m2": -2.22, "asymmetry": 0.19, "isotope": "139La", "quadrupole_coupling_size_MHz": 11.0, "highest_NQR_line_MHz": 2.36}, "Ni": {"Vzz_1e21_V_per_m2": 11.9, "asymmetry": 0.01, "isotope": "61Ni", "quadrupole_coupling_size_MHz": 46.5, "highest_NQR_line_MHz": 23.3}, "P": {"Vzz_1e21_V_per_m2": -2.27, "asymmetry": 0.08}, "N": {"Vzz_1e21_V_per_m2": 0.73, "asymmetry": 0.16, "Vzz_axis": "along a", "isotope": "14N", "quadrupole_coupling_size_MHz": 0.358, "highest_NQR_line_MHz": 0.283}}}, "structure": {"cell": {"a": 6.376, "b": 3.955, "c": 8.112, "beta": 107.42}, "sites": [["La", "2e", 0.2125, 0.25, 0.3893], ["La", "2e", 0.2255, 0.25, 0.9643], ["Ni", "2e", 0.5244, 0.25, 0.7497], ["P", "2e", 0.6728, 0.25, 0.3032], ["N", "2e", 0.8402, 0.25, 0.8315]], "relaxed_in": "r²SCAN", "starting_structure": "a calculated one from the Alexandria database"}, "ground_state": {"method": "r²SCAN", "program": "our DFT code", "energy_above_hull_meV_per_atom": 45, "magnetic_order": "none"}, "notes_on_the_results": {"notes": ["By Löwdin's projections, N's p orbital along the axis of Vzz holds 1.37 electrons, and the two across it 1.39 each on average. These counts move charge from anions to cations, so they compare only between sites with like neighbours, and to about 0.03 electron. In our tests an imbalance of under 0.2 electron followed the gradient poorly.", "At La1, La2, Ni and P, a coarser mesh of k-points may change the gradient by up to a quarter, or by 0.04 × 10²¹ V/m² where it is small."]}, "run_times": {"this_property": ["Our DFT code, r²SCAN single point with electric field gradients, 2 runs (10 atoms): 22 s (960 k-points) and 37 s (2,100 k-points) on 16 vCPUs (AMD EPYC).", "Our DFT code, r²SCAN single point (10 atoms, 432 k-points): 17 s on 16 vCPUs (AMD EPYC).", "Together these used 20 vCPU-minutes."]}}